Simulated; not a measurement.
{"material": "amorphous Si₉₂Al₈ oxynitride with 75% N", "family": "silicate glasses and oxynitrides", "design": {"base": "Si", "second": "Al", "second_percent": 8, "third": null, "third_percent": 0, "fourth": null, "fourth_percent": 0, "nitrogen": 75}, "nominal_atomic_percent": {"Al": 3.3, "N": 44.08, "O": 14.69, "Si": 37.93}, "method": "One cell of this glass, which learned potentials quenched from the melt and DFT then relaxed. One cell's values scatter about the glass's. Springs kept the hot anions from pairing. So fast a quench leaves more disorder than a real glass has, and the composition may really crystallise or unmix. VASP then calculated the cells in r²SCAN+rVV10 at one k-point, without spin. A cell counts as relaxed if no force is over 0.15 eV/Å. A learned potential proposes how the ions follow a strain or a field, and directions in which it slides are pinned. That can leave one cell's modulus a fifth too high. The moduli are Voigt's averages, an upper bound. Neighbours are counted within 1.32 times the cation's usual distance to its three nearest anions, and their means are over the cations. The mean bond length averages each kind of bond's median. The formation energy is from the elements' crystals and molecules, whose runs had their own cutoff and k-meshes, with no correction. The electrons' responses are plain r²SCAN's. The spectrum is of independent electrons on a finer mesh, with the empty bands raised by HSE06's shift. Tauc's line is fitted where α is 30,000 to 200,000 per cm, and no gap is given where it ends well below the cells' lowest transitions. The index is at 633 nm, from ε∞ in a finite field, with that spectrum's dispersion.", "check_against_measurements": {"summary": "Against measurements on dense films and bulk glasses of oxides and oxynitrides, this method's mean error, and its root-mean-square error in a change, were: density 1% low and 5% (45 cases); Young's modulus 18% low and 21% (29 cases); index 1% high and 3% (34 cases); dielectric constant κ 3% low and 37% (76 cases); Tauc gap 13% low and 23% (31 cases, and 1 with no value). Over amorphous materials of all sorts, they were 1% high and 2% for 50 bond lengths, and 1% high and 13% for 53 coordination numbers. No formation energy or thermal conductivity was compared.", "properties": {"density": {"bar": "met", "least_change_taken_as_resolved": "12%"}, "Young's modulus": {"bar": "missed, with an error in a change of 21% (23% among films), against a bar of 11% and 64% for predicting no change", "least_change_taken_as_resolved": "26%"}, "refractive index": {"bar": "missed, with an error in a change of 4.1% among films, against a bar of 3.5% and 19% for predicting no change", "least_change_taken_as_resolved": "7%"}, "dielectric constant κ": {"bar": "missed, with an error in a change of 37% (45% among films), against a bar of 15% and 90% for predicting no change", "least_change_taken_as_resolved": "45%"}, "Tauc gap": {"bar": "missed, with an error in a change of 23%, against a bar of 9% and 39% for predicting no change", "least_change_taken_as_resolved": "26%"}, "mean bond length": {"bar": "missed, with an error in a change of 2.7% among films, against a bar of 2% and 22% for predicting no change", "least_change_taken_as_resolved": "4%"}, "mean coordination number": {"bar": "missed, with an error in a change of 13% (15% among films), against a bar of 10% and 69% for predicting no change", "least_change_taken_as_resolved": "17%"}}}, "atoms_in_the_cell": {"Al": 3, "N": 45, "O": 15, "Si": 39}, "density_g_per_cm3": 2.897, "youngs_modulus_gpa": 209.634, "mean_coordination": 4.0, "mean_bond_length_angstrom": 1.731, "formation_energy_ev_per_atom": -1.477, "static_dielectric_constant": 7.353, "refractive_index": 1.91, "tauc_gap_ev": 4.556, "bulk_modulus_gpa": 144.323, "shear_modulus_gpa": 83.326, "electronic_dielectric_constant": 3.557, "hse06_gap_between_levels_at_gamma_ev": 3.54, "failures": [], "structure_from_the_learned_potential": {"cubic_cell_side_angstrom": 10.56, "positions_angstrom": {"Al": [[3.549, 4.692, 7.921], [9.226, 2.983, 2.431], [9.006, 5.562, 3.474]], "N": [[9.097, 2.152, 7.839], [5.971, 7.671, 8.727], [5.666, 5.643, 3.155], [2.122, 5.742, 7.226], [10.029, 4.807, 6.448], [4.994, 9.847, 9.953], [9.73, 9.744, 8.648], [4.641, 10.473, 2.169], [5.299, 2.754, 2.304], [5.626, 6.773, 5.993], [4.101, 7.697, 2.86], [6.393, 2.781, 7.353], [7.5, 0.613, 6.034], [4.768, 1.319, 5.649], [3.132, 1.449, 0.797], [6.719, 0.905, 3.708], [3.159, 7.847, 8.568], [7.856, 4.236, 2.493], [7.543, 5.407, 7.635], [9.536, 5.162, 0.557], [1.652, 6.048, 10.374], [8.007, 5.9, 4.922], [4.292, 6.876, 0.365], [6.767, 0.923, 0.861], [5.47, 9.29, 4.601], [7.372, 0.756, 9.083], [0.999, 3.258, 0.682], [3.073, 7.603, 5.349], [2.308, 2.854, 2.801], [2.713, 3.612, 9.117], [9.441, 1.576, 3.666], [9.084, 2.353, 0.631], [6.575, 5.987, 0.597], [0.14, 0.56, 6.508], [2.581, 9.103, 0.478], [6.353, 8.304, 2.091], [6.135, 3.857, 4.816], [8.656, 6.891, 2.237], [9.948, 7.353, 9.205], [3.128, 1.063, 7.937], [0.938, 8.425, 6.78], [4.626, 9.421, 6.978], [10.3, 4.357, 9.051], [0.812, 0.332, 2.023], [5.27, 5.224, 8.603]], "O": [[8.819, 9.676, 2.675], [10.401, 4.317, 3.184], [2.537, 10.33, 5.493], [9.007, 7.502, 6.75], [1.73, 4.142, 4.987], [1.533, 8.268, 2.867], [2.125, 5.793, 3.169], [1.079, 3.125, 7.169], [4.05, 3.828, 6.52], [8.01, 9.042, 0.199], [3.555, 4.279, 0.959], [0.151, 9.72, 4.385], [0.737, 1.493, 9.105], [10.499, 8.767, 0.797], [7.099, 3.437, 9.805]], "Si": [[3.707, 2.865, 1.75], [1.295, 9.239, 1.578], [7.642, 1.98, 10.376], [6.303, 5.673, 4.788], [5.266, 2.94, 6.016], [5.861, 1.123, 2.258], [2.235, 4.349, 10.542], [2.303, 7.412, 6.977], [8.058, 5.592, 1.242], [8.115, 1.165, 4.558], [10.513, 5.905, 9.87], [8.019, 8.42, 1.992], [10.04, 3.583, 10.554], [6.657, 10.255, 10.22], [10.255, 0.741, 8.041], [4.662, 8.232, 5.673], [5.96, 0.26, 5.143], [7.54, 1.518, 7.541], [10.04, 3.533, 7.632], [3.799, 10.374, 0.619], [10.114, 0.036, 3.187], [6.633, 4.097, 8.386], [6.196, 4.003, 3.081], [3.631, 0.347, 6.583], [8.716, 5.91, 6.448], [4.633, 8.803, 8.571], [1.599, 1.816, 1.533], [1.537, 4.28, 3.42], [6.172, 6.454, 7.558], [0.974, 9.935, 5.8], [5.336, 6.815, 1.873], [10.081, 8.268, 7.715], [2.66, 7.302, 3.617], [5.1, 9.038, 2.962], [2.812, 7.431, 10.256], [5.55, 6.41, 9.921], [9.562, 8.807, 10.052], [1.199, 4.642, 6.38], [2.088, 2.199, 8.412]]}}, "structure_relaxed_by_dft": {"cubic_cell_side_angstrom": 10.547, "positions_angstrom": {"Al": [[3.54, 4.691, 7.918], [9.224, 2.972, 2.421], [8.999, 5.543, 3.475]], "N": [[9.08, 2.151, 7.83], [5.974, 7.668, 8.718], [5.653, 5.632, 3.148], [2.116, 5.74, 7.227], [10.025, 4.797, 6.428], [4.986, 9.824, 9.95], [9.722, 9.736, 8.638], [4.634, 10.462, 2.168], [5.306, 2.747, 2.288], [5.618, 6.77, 5.987], [4.103, 7.688, 2.858], [6.378, 2.776, 7.344], [7.478, 0.597, 6.04], [4.75, 1.327, 5.635], [3.133, 1.449, 0.79], [6.725, 0.91, 3.708], [3.156, 7.836, 8.559], [7.852, 4.227, 2.49], [7.532, 5.392, 7.625], [9.503, 5.153, 0.528], [1.647, 6.046, 10.363], [7.991, 5.883, 4.917], [4.283, 6.864, 0.364], [6.761, 0.911, 0.862], [5.46, 9.286, 4.594], [7.358, 0.743, 9.072], [0.985, 3.254, 0.683], [3.07, 7.603, 5.343], [2.31, 2.852, 2.788], [2.715, 3.612, 9.12], [9.434, 1.574, 3.654], [9.069, 2.345, 0.622], [6.564, 5.991, 0.608], [0.094, 0.556, 6.48], [2.578, 9.097, 0.472], [6.35, 8.295, 2.088], [6.103, 3.859, 4.808], [8.658, 6.877, 2.241], [9.939, 7.345, 9.183], [3.139, 1.056, 7.95], [0.932, 8.418, 6.764], [4.622, 9.418, 6.97], [10.296, 4.349, 9.026], [0.812, 0.332, 2.007], [5.26, 5.222, 8.594]], "O": [[8.809, 9.666, 2.673], [10.394, 4.31, 3.185], [2.526, 10.333, 5.493], [8.981, 7.498, 6.742], [1.752, 4.127, 4.983], [1.53, 8.252, 2.851], [2.118, 5.793, 3.178], [1.097, 3.111, 7.158], [4.036, 3.828, 6.523], [7.998, 9.027, 0.193], [3.553, 4.282, 0.97], [0.153, 9.699, 4.369], [0.739, 1.493, 9.09], [10.48, 8.745, 0.794], [7.071, 3.42, 9.802]], "Si": [[3.713, 2.858, 1.748], [1.293, 9.227, 1.566], [7.63, 1.962, 10.362], [6.284, 5.665, 4.781], [5.252, 2.939, 6.009], [5.861, 1.115, 2.262], [2.229, 4.353, 10.542], [2.302, 7.41, 6.971], [8.05, 5.581, 1.242], [8.124, 1.139, 4.568], [10.499, 5.898, 9.851], [8.014, 8.402, 2.003], [10.023, 3.575, 10.526], [6.648, 10.229, 10.212], [10.238, 0.744, 8.027], [4.659, 8.23, 5.666], [5.947, 0.268, 5.134], [7.52, 1.508, 7.536], [10.035, 3.522, 7.611], [3.796, 10.366, 0.615], [10.108, 0.041, 3.176], [6.619, 4.086, 8.38], [6.19, 3.994, 3.075], [3.628, 0.356, 6.579], [8.702, 5.9, 6.437], [4.631, 8.798, 8.561], [1.599, 1.816, 1.523], [1.544, 4.273, 3.416], [6.166, 6.447, 7.551], [0.964, 9.929, 5.789], [5.332, 6.806, 1.868], [10.061, 8.268, 7.695], [2.663, 7.3, 3.615], [5.099, 9.03, 2.955], [2.806, 7.427, 10.247], [5.545, 6.409, 9.913], [9.546, 8.793, 10.035], [1.21, 4.634, 6.366], [2.097, 2.198, 8.412]]}}, "run_times": ["melt and quench on the learned potential PET-MAD-S 1.6 (with VASP's single points, to correct its pressure), 6 runs (102 to 104 atoms): 3,690 to 4,041 s each on 4 vCPUs (Intel Xeon).", "r²SCAN+rVV10 relaxation in VASP, 6 runs (102 to 104 atoms): 259 to 1,552 s each on 16 vCPUs (AMD EPYC, Intel Xeon).", "r²SCAN response to a field in VASP, 4 runs (102 to 104 atoms): 747 to 989 s each on 16 vCPUs (AMD EPYC, Intel Xeon).", "r²SCAN+rVV10 force constants in VASP, 4 runs (102 to 104 atoms): 469 to 627 s each on 16 vCPUs (AMD EPYC).", "r²SCAN+rVV10 elastic constants in VASP, 6 runs (102 to 104 atoms): 519 to 947 s each on 16 vCPUs (AMD EPYC, Intel Xeon).", "HSE06 levels in VASP, 4 runs (102 to 104 atoms): 75 to 125 s each on 16 vCPUs (AMD EPYC, Intel Xeon).", "r²SCAN optical spectrum in VASP, 4 runs (102 to 104 atoms): 417 to 841 s each on 16 vCPUs (AMD EPYC)."]}